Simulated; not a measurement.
{"formula": "Ta2Ni3S8", "space_group": "Pbam", "property": "point defect", "of": {"defect": "N on S's site", "site": ["S", "4g", 0.015, 0.8455, 0]}, "method": {"name": "r²SCAN supercell at one k-point, searched from several starting structures in PBEsol, corrected for its size, and set against HSE06's band edges", "program": "VASP 6.6.1, with our DFT code for the band edges and the permittivity, and pydefect 0.10.1 for the correction", "known_error": "Twenty-four acceptors' levels were 0.26 eV from measured ones on average, and mostly too deep; formation energies were 0.5 eV off for Schottky and Frenkel pairs, nearly all in halides, and a like calculation of neutral oxygen vacancies was 0.8 eV off."}, "notes": ["N₂ is taken as no richer than at 1000 K and 1 bar, and all else is at 0 K.", "Only the nearest neighbours are listed, so longer bonds may be left out."], "structure": {"cell": {"a": 10.36, "b": 14.264, "c": 3.327}, "sites": [["Ni", "2a", 0, 0, 0], ["Ni", "4g", 0.1484, 0.2681, 0], ["Ta", "4h", 0.1888, 0.8742, 0.5], ["S", "4g", 0.015, 0.8455, 0], ["S", "4g", 0.2122, -0.0002, 0], ["S", "4h", 0.0788, 0.3604, 0.5], ["S", "4h", 0.2321, 0.7086, 0.5]], "relaxed_in": "r²SCAN", "starting_structure": "a measured one from the Crystallography Open Database"}, "values": {"host_band_gap_eV": 1.09, "stable_charges": [1, -1], "transition_levels": [{"charges": "+1/-1", "above_valence_band_eV": 0.4, "below_conduction_band_eV": 0.68}], "formation_energy_with_fermi_level_at_valence_band_top_eV": {"+1": 2.31, "-1": 3.11}, "formation_energy_with_fermi_level_in_mid_gap_eV": 2.57, "growth_for_these_energies": {"favours_the_defect": "most", "chemical_potentials_from_elements_at_0_K_eV": {"N": -1.03, "S": -0.8}, "in_equilibrium_with": ["N₂ gas at 1000 K and 1 bar", "solid Ta₂NiS₅ from the Materials Project", "solid Ni₃S₂ from the Materials Project"]}}, "ground_state": {"method": "r²SCAN", "program": "our DFT code", "energy_above_hull_meV_per_atom": 0, "magnetic_order": "none"}, "notes_on_the_results": {"notes": ["Charges from +1 to −1 were calculated, in a supercell of 78 atoms whose images lie 10.0 Å apart. There, at one mean-value k-point, away from Γ, VASP relaxed twelve defect structures with PBEsol, and then, with r²SCAN, the best at each charge that the defect held. A relaxation stops, often at its first step in the second functional, once it is predicted to gain under 4 meV more in the first or 8 meV in the second, and that gain is counted. One that runs out of steps may have up to 50 meV left. The size correction (after Kumagai and Oba) uses a static permittivity of 12.1 to 17.7 by axis. Of three sites it is on the one that is lowest at a charge of −1, by 0.37 and 0.38 eV in PBEsol. Its other charges were started only there, and on another site its levels may differ. Of the four sites that S has, only three were calculated.", "Aligned by the mean electrostatic potential, HSE06's valence-band top lies 0.40 eV below r²SCAN's, and its conduction-band bottom 0.04 eV below r²SCAN's, whose gap is 0.72 eV with the supercell's settings. These values leave out spin–orbit coupling, which hardly changes the ground state's gap. Unless it is said below, a deep level stays put while those edges move, so its depth changes by that edge's shift.", "The level (+1/−1) takes more than one electron at once (negative U), and there the charge 0 lies 0.26 eV higher by a hydrogen-like estimate.", "At a charge of −1, it has 1 Ni at 1.96 Å and 2 Ta at 2.02 Å, where S had 2 Ni at 2.21 to 2.34 Å and 2 Ta at 2.49 Å (of which 1 Ni is now 2.81 Å away), and lies 0.5 Å off the site. At a charge of +1, it has 1 Ni at 1.90 Å, 1 S at 1.90 Å and 2 Ta at 2.06 Å, where S had 2 Ni at 2.21 to 2.34 Å and 2 Ta at 2.49 Å (of which 1 Ni is now 3.63 Å away), and lies 1.2 Å off the site.", "The remaining notes are on the crystal's structure and ground state.", "At its size, the gap in r²SCAN is typically 20 to 40% too narrow, by our tests, and can be under half the real one."]}, "run_times": {"this_property": ["Our DFT code, HSE06 single point with band energies (26 atoms, 32 k-points, bands at 6 k-points): 5.5 min on 32 vCPUs (AMD EPYC).", "Our DFT code, HSE06 single point (26 atoms, 32 k-points): 3.2 min on 32 vCPUs (AMD EPYC).", "Our DFT code, r²SCAN single point with band energies (26 atoms, 40 k-points, bands at 4 k-points): 34 s on 4 vCPUs (AMD EPYC).", "Our DFT code, r²SCAN DFPT Γ-point phonons, permittivity and Born charges with their ground state (26 atoms, 60 k-points, 144-point k-mesh for the density and further k-points of its own for the field's response): 17 s on one H100 GPU.", "pydefect, finite-size charge corrections, 11 runs: 2 to 3 s each on 4 vCPUs, summing to 27 s.", "Its runs, timed or not, include those on the perfect crystal, and any on an element, but not those behind its hull of competing phases."]}}